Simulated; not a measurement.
{"reaction": "[Co(H₂O)₆]³⁺ + C₅H₇O₂⁻ ⇌ [Co(C₅H₇O₂)(H₂O)₄]²⁺ + 2 H₂O", "what": "Binding of C₅H₇O₂⁻, to give Co(III) with 1 × acetylacetonate, at a net charge of +2", "ligand": {"name": "acetylacetonate", "as_a_neutral_molecule": "C₅H₈O₂", "SMILES_without_its_movable_protons,_and_with_its_donors_numbered": "CC(=[O:1])[CH-:3]C(C)=[O:2]"}, "about": "An equilibrium in water at 25 °C and infinite dilution, of the sort that decides what wet etches, cleans and polishes dissolve and keep in solution. A complex here has one central atom, and is given in its lowest form found, with whatever number of bound waters that has. Ions and ligands are crossed to fill series, so many of these species would really precipitate, polymerise or react further, or form too slowly to be seen, and none of that is considered.", "series": ["Binding of C₅H₇O₂⁻, to give M(III) with 1 × acetylacetonate, at a net charge of +2", "Binding of L, with a charge of −1, to give Co(III) with 1 × L, at a net charge of +2", "Binding of C₅H₇O₂⁻, to give Co(III) with n × acetylacetonate, at a net charge of +3 − n"], "method": {"solvent": "There are two models of the water, both inside a continuum. The fuller one gives each solute 12 explicit outer waters, beyond any that are bound to its centre. The other has no outer waters. The continuum has no hydrogen bonds, and hydrates small or highly charged ions too weakly, so without outer waters a reaction that neutralises charge is often too favourable by many powers of ten.", "structures": "The learned potential OrbMol-v2, with a cheap continuum and corrections from DFT, searched the number of bound waters, the donors, the protons' places, the shape and the conformation. The lowest forms were then relaxed in B3LYP-D4 by PySCF, in C-PCM water with SMD's radii, with def2-SVP on H to F, def2-TZVP on heavier atoms (less the main groups' f functions), and diffuse functions on N, chalcogens and halogens. They were ranked by their free energy in ωB97M-V, the main method, less 8 kJ/mol for each bound water, which is our estimate of its gain from outer waters. The lowest was given outer waters, as were any close second and any likely form with one or two more bound waters, which may last only among outer ones. The lowest of those was then taken, by that method and the potential's vibrations, or by DFT's own where those were in doubt. It's used in every method. The model with no outer waters uses the form from which that cluster was begun, which needn't be its own lowest. Except under its clusters, a species is described below as it is with no outer waters.", "outer_waters": "The learned potential searched about 250 arrangements of the outer waters on that form, and B3LYP-D4 relaxed the whole of the likeliest cluster in which the solute keeps its protons and ligands. Its vibrations are from one-sided differences of DFT's forces, less the potential's estimate of their anharmonic error. A solute X has the chemical potential of X(H₂O)₁₂, less that of (H₂O)₁₂ at a twelfth of the liquid's concentration. One minimum so stands for the liquid's many arrangements. Bound waters may come off as it relaxes, which leaves more than 12 outer ones, and those further ones are subtracted at water's own chemical potential. The solute's conformation isn't searched again among the waters, so it may keep an inner hydrogen bond that they would really open. A free ligand, or an ion with only water's ligands, usually has the mean of two or three independent searches. Any CCSD(T) value with outer waters is ωB97M-V's, plus what CCSD(T) changes in the reaction without them, in which each proton is for this counted as H₃O⁺ less H₂O. There is none if a species has another form among the waters.", "free_energies": "All methods share the terms for nuclear motion: a rigid rotor with B3LYP-D4's unscaled harmonic vibrations, from differences of its forces, with Grimme's free-rotor entropy for modes under about 100 cm⁻¹. Small imaginary wavenumbers, which waters' nearly free turns often give, count as real. The terms include the spin's multiplicity and the symmetry number, which for a complex and its clusters is that of its donors on the nearest ideal polyhedron, halved if it's chiral and its ligand isn't. A linear complex has the whole molecule's, if that is larger. Other forms, conformers and orbital degeneracy aren't counted. Solutes are at 1 mol/L, and water is the pure liquid.", "stand_ins": "So it searched again, with a closed-shell element standing in for the centre, for the forms of [Co(C₅H₇O₂)(H₂O)₄]²⁺. DFT relaxed both results with the real element, and the second was taken if it was clearly lower or a new form.", "energies": "Final energies are single points by PySCF, in the def2-TZVPD basis with density fitting, in SMD's continuum of water at 25 °C, with SMD18's radii for Br and I and at least 2 Å for each metal. Elements past Kr have def2's scalar-relativistic core potentials, and there is no other relativity, no spin–orbit coupling and no counterpoise correction. The second continuum is C-PCM, with 1.2 times the van der Waals radii (1.32 Å for H, and at least 2.4 Å for metals) and no surface tensions. The values in a vacuum are on the same structures. There most ions with two or more negative charges don't bind their last electrons, which only the basis holds in. CCSD(T) is a composite estimate of its basis limit in a vacuum, with ωB97M-V's solvation energy added: Hartree–Fock in quadruple zeta, MP2's correlation extrapolated from triple and quadruple zeta (both by PySCF), and Psi4's DLPNO-CCSD(T) less its local MP2 in triple zeta, with its normal cut-offs, but for a tight one on pairs and looser ones on triples. The bases are jun-cc-pV(n+d)Z for H, B to F and Al to Cl, cc-pwCVnZ for the d block, and aug-cc-pwCVnZ less its highest diffuse shell for the heavier p block, with core potentials from Cu on. The d block's outer cores and the heavier p block's d shells are correlated, and other cores are frozen. On 14 small reactions of ours, the local approximation was 0.014 eV (0.6% of their mean size) from canonical CCSD(T) on average, and at most 0.04 eV (3%), and bound every complex a little too weakly.", "water": "With outer waters, a water molecule's chemical potential is the step from (H₂O)₁₂ to (H₂O)₁₃, by the means of about 16 searches of each. Without them, it's that of one molecule in the continuum, at 55.34 mol/L.", "properties": "Charges, spins and Wiberg's bond orders are of ωB97M-V's orbitals in SMD, in intrinsic atomic orbitals that are built on the free atoms' Hartree–Fock orbitals. The frontier levels are that calculation's too, where the lowest empty one is often a diffuse state, and the dipole is about the centre of mass.", "tests": "Of 464 species that were searched again with twice the starts, 13 came out over 14 kJ/mol lower with outer waters, which is 2.5 powers of ten in a constant, and 13 as much higher. The largest fall was 25 kJ/mol. Of 925 searches of outer waters on ions that had several, 1 ended over 25 kJ/mol above their middle one, or the lower of two. Such a stray is left out, but wouldn't be noticed in a complex with a ligand, which nearly always has only one. In 189 reactions with no outer waters, ωB97M-V/def2-QZVPPD was 2.9 kJ/mol from the main method on average (4.2% of their free energies' mean size). In 189 reactions with no outer waters, ωB97M-V by Psi4 was 0.9 kJ/mol from the main method on average (1.3% of their free energies' mean size).", "runs": "The runs below include those on rival forms, whose warnings needn't apply to the forms that are used."}, "results": [{"model": "with 12 outer waters", "equation": "[Co(H₂O)₆]³⁺ + C₅H₇O₂⁻ ⇌ [Co(C₅H₇O₂)(H₂O)₄]²⁺ + 2 H₂O", "known_error": "Against 553 binding constants that were measured, or follow from measured constants, ωB97M-V's values with 12 outer waters were 2.5 powers of ten off on average (50% of their mean size), with a mean error of +1.8. The other methods' average misses were: PBE0-D3(BJ) 3.3, r²SCAN-D4 2.9, CCSD(T) 2.5 (on 131). Between like-charged cases that differ only in the ion or the ligand, the 2741 changes were off by 67% of their measured mean size, and 92% of the 1754 of a power of ten or more had the right sign. Within one oxidation state, the 2708 changes were off by 67% of their measured mean size, and 92% of the 1736 of a power of ten or more had the right sign. The check of ωB97M-V, whose marks were 2 powers of ten, 50% and 85%, was missed. For the 172 with a ligand that we class, like this one, as binding by two donors, the mean error was +2.3, with a standard deviation of 1.8. For the 51 with this case's charges, the mean error was +0.3, with a standard deviation of 2.1. For the 2 with this ion, the mean error was +4.0. For the 27 with this ligand, the mean error was +2.8, with a standard deviation of 1.5.", "scatter": "Independent searches of one solute's outer waters scatter by about 6 kJ/mol, which here is a standard deviation of about 1.3 in the value.", "log₁₀ K of binding": {"ωB97M-V": 18.3, "PBE0-D3(BJ)": 19.7, "r²SCAN-D4": 20.3, "CCSD(T)": 20.8}, "agreement": "The 4 methods agree in sign, and span 2.5, or 14% of ωB97M-V's value. They share the structures and the model of the water, whose errors aren't in that spread."}, {"model": "with no outer waters", "equation": "[Co(H₂O)₆]³⁺ + C₅H₇O₂⁻ ⇌ [Co(C₅H₇O₂)(H₂O)₄]²⁺ + 2 H₂O", "known_error": "Against 553 binding constants that were measured, or follow from measured constants, ωB97M-V's values with no outer waters were 9.3 powers of ten off on average (185% of their mean size), with a mean error of +9.3. The other methods' average misses were: PBE0-D3(BJ) 10.0, r²SCAN-D4 10.1, LC-ωPBE-D3(BJ) 10.4, CCSD(T) 9.1 (on 188). Between like-charged cases that differ only in the ion or the ligand, the 2741 changes were off by 121% of their measured mean size, and 93% of the 1754 of a power of ten or more had the right sign. Within one oxidation state, the 2708 changes were off by 120% of their measured mean size, and 93% of the 1736 of a power of ten or more had the right sign. The check of ωB97M-V, whose marks were 2 powers of ten, 50% and 85%, was missed. For the 172 with a ligand that we class, like this one, as binding by two donors, the mean error was +9.8, with a standard deviation of 4.6. For the 51 with this case's charges, the mean error was +10.5, with a standard deviation of 5.4. For the 2 with this ion, the mean error was +27.5. For the 27 with this ligand, the mean error was +10.1, with a standard deviation of 3.0.", "log₁₀ K of binding": {"ωB97M-V": 31.1, "PBE0-D3(BJ)": 32.2, "r²SCAN-D4": 33.6, "LC-ωPBE-D3(BJ)": 32.5, "CCSD(T)": 33.7}, "agreement": "The 5 methods agree in sign, and span 2.6, or 8% of ωB97M-V's value. They share the structures and the model of the water, whose errors aren't in that spread.", "in_another_continuum": {"ωB97M-V in C-PCM": 43.2}}], "free_energy's_parts_kJ_per_mol": {"ωB97M-V energy in a vacuum": -1540.5, "ωB97M-V SMD solvation": 1384.4, "B3LYP-D4 nuclear motion, with spin and symmetry": -21.6, "total with no outer waters": -177.7, "ωB97M-V change to the model with outer waters": 73.4, "total with 12 outer waters": -104.3}, "species": [{"species": "[Co(H₂O)₆]³⁺", "spin": "singlet", "spins_tried": ["singlet", "quintet"], "coordination_number": 6, "shape": "octahedral", "bonds_to_the_centre": [{"donor": "H₂O", "B3LYP-D4_lengths_Å": [1.91, 1.91, 1.911, 1.911, 1.911, 1.911], "ωB97M-V_bond_orders": [0.37, 0.37, 0.37, 0.37, 0.37, 0.36]}], "ωB97M-V_charges_e": {"Co": 1.54, "H₂O, on average": 0.24}, "most_positive_proton": {"on": "O", "ωB97M-V_charge_e": 0.46, "B3LYP-D4_bond_length_Å": 0.976}, "ωB97M-V_levels_eV": {"highest filled": -13.419, "lowest empty": -1.628}, "ωB97M-V_dipole_D": 0.04, "ωB97M-V_SMD_solvation_energy_kJ_per_mol": -2060.3, "CCSD_T1_diagnostic": 0.0243, "B3LYP-D4_zero_point_energy_kJ_per_mol": 414.8, "B3LYP-D4_symmetric_stretch_of_the_bonds_to_the_centre_cm⁻¹": 479, "symmetry_number": 24, "searched": {"relaxations by the learned potential": 660, "constitutions ranked by DFT": 13, "forms that DFT began to relax": 17}, "other_forms": [{"form": "[Co(H₂O)₆]³⁺", "spin": "quintet", "shape": "octahedral", "donors": {"H₂O": 6}, "free_energy_above_it_with_no_outer_waters_kJ_per_mol": {"ωB97M-V": 48.0, "PBE0-D3(BJ)": 7.3, "r²SCAN-D4": 40.2, "LC-ωPBE-D3(BJ)": 44.9}}], "its_clusters_with_outer_waters": [{"hydrogen_bonds_given_to_the_outer_waters": 12, "hydrogen_bonds_taken_from_them": 1, "ωB97M-V_charge_on_them_e": 1.0, "B3LYP-D4_bonds_to_the_centre_Å": {"H₂O": [1.903, 1.908, 1.917, 1.922, 1.932, 1.935]}, "ωB97M-V_chemical_potential_less_that_with_no_outer_waters_kJ_per_mol": -106.9}, {"hydrogen_bonds_given_to_the_outer_waters": 12, "hydrogen_bonds_taken_from_them": 2, "ωB97M-V_charge_on_them_e": 1.0, "B3LYP-D4_bonds_to_the_centre_Å": {"H₂O": [1.906, 1.911, 1.916, 1.928, 1.935, 1.939]}, "ωB97M-V_chemical_potential_less_that_with_no_outer_waters_kJ_per_mol": -105.2}, {"hydrogen_bonds_given_to_the_outer_waters": 12, "hydrogen_bonds_taken_from_them": 0, "ωB97M-V_charge_on_them_e": 1.06, "B3LYP-D4_bonds_to_the_centre_Å": {"H₂O": [1.906, 1.91, 1.916, 1.918, 1.925, 1.927]}, "ωB97M-V_chemical_potential_less_that_with_no_outer_waters_kJ_per_mol": -120.7}]}, {"species": "C₅H₇O₂⁻", "spin": "singlet", "ωB97M-V_most_negative_donor's_charge_e": -0.73, "ωB97M-V_levels_eV": {"highest filled": -7.917, "lowest empty": 1.159}, "ωB97M-V_dipole_D": 3.38, "ωB97M-V_SMD_solvation_energy_kJ_per_mol": -252.1, "CCSD_T1_diagnostic": 0.0166, "B3LYP-D4_zero_point_energy_kJ_per_mol": 285.4, "symmetry_number": 1, "searched": {"relaxations by the learned potential": 176, "constitutions ranked by DFT": 1, "forms that DFT began to relax": 3}, "its_clusters_with_outer_waters": [{"hydrogen_bonds_given_to_the_outer_waters": 0, "hydrogen_bonds_taken_from_them": 6, "ωB97M-V_charge_on_them_e": -0.41, "ωB97M-V_chemical_potential_less_that_with_no_outer_waters_kJ_per_mol": -14.3}, {"hydrogen_bonds_given_to_the_outer_waters": 0, "hydrogen_bonds_taken_from_them": 5, "ωB97M-V_charge_on_them_e": -0.37, "ωB97M-V_chemical_potential_less_that_with_no_outer_waters_kJ_per_mol": -11.1}, {"hydrogen_bonds_given_to_the_outer_waters": 0, "hydrogen_bonds_taken_from_them": 5, "ωB97M-V_charge_on_them_e": -0.37, "ωB97M-V_chemical_potential_less_that_with_no_outer_waters_kJ_per_mol": -7.1}]}, {"species": "[Co(C₅H₇O₂)(H₂O)₄]²⁺", "spin": "singlet", "spins_tried": ["singlet", "quintet"], "coordination_number": 6, "shape": "octahedral", "opposite_each_other": ["H₂O and H₂O", "H₂O and carbonyl O of C₅H₇O₂", "H₂O and carbonyl O of C₅H₇O₂"], "bonds_to_the_centre": [{"donor": "carbonyl O of C₅H₇O₂", "B3LYP-D4_lengths_Å": [1.849, 1.85], "ωB97M-V_bond_orders": [0.47, 0.47]}, {"donor": "H₂O", "B3LYP-D4_lengths_Å": [1.928, 1.929, 1.959, 1.959], "ωB97M-V_bond_orders": [0.34, 0.34, 0.28, 0.28]}], "ωB97M-V_charges_e": {"Co": 1.48, "C₅H₇O₂": -0.3, "H₂O, on average": 0.21}, "most_positive_proton": {"on": "O", "ωB97M-V_charge_e": 0.452, "B3LYP-D4_bond_length_Å": 0.975}, "ωB97M-V_levels_eV": {"highest filled": -9.494, "lowest empty": -0.876}, "ωB97M-V_dipole_D": 11.33, "ωB97M-V_SMD_solvation_energy_kJ_per_mol": -866.4, "CCSD_T1_diagnostic": 0.0281, "B3LYP-D4_zero_point_energy_kJ_per_mol": 570.2, "symmetry_number": 2, "searched": {"relaxations by the learned potential": 660, "constitutions ranked by DFT": 49, "forms that DFT began to relax": 23}, "other_forms": [{"form": "[Co(C₅H₇O₂)(H₂O)₄]²⁺", "spin": "quintet", "shape": "octahedral", "donors": {"carbonyl O of C₅H₇O₂": 2, "H₂O": 4}, "free_energy_above_it_with_no_outer_waters_kJ_per_mol": {"ωB97M-V": -27.2, "PBE0-D3(BJ)": -37.7, "r²SCAN-D4": 36.1, "LC-ωPBE-D3(BJ)": -32.7}}], "B3LYP-D4_harmonic_wavenumbers_cm⁻¹": "55 73 77 95 117 126 140 152 159 171 192 201 207 219 232 270 271 305 323 331 425 438 447 450 487 492 572 588 604 654 664 682 685 718 760 782 810 820 844 971 976 1026 1034 1037 1052 1215 1311 1353 1357 1376 1415 1416 1427 1443 1552 1581 1585 1588 1591 1596 3041 3041 3119 3119 3171 3171 3240 3694 3698 3702 3705 3768 3769 3773 3774", "B3LYP-D4_atoms_Å": "Co 0.000 0.000 0.000; C -4.072 -0.308 0.623; C -2.766 0.286 0.190; O -1.742 -0.456 0.425; C -2.714 1.548 -0.415; C -1.533 2.171 -0.837; C -1.562 3.528 -1.473; O -0.356 1.664 -0.723; H -4.213 -1.278 0.119; H -4.036 -0.505 1.707; H -4.914 0.356 0.395; H -3.651 2.080 -0.564; H -1.125 3.461 -2.483; H -2.583 3.923 -1.537; H -0.931 4.216 -0.888; O 0.183 0.835 1.728; O -0.267 -0.792 -1.738; O 0.541 -1.703 0.802; O 1.879 0.310 -0.458; H 0.670 0.274 2.358; H 0.576 -0.958 -2.200; H 2.029 1.230 -0.745; H -0.228 -2.274 0.981; H -0.723 -1.652 -1.692; H 1.142 -2.230 0.245; H 0.667 1.680 1.687; H 2.499 0.156 0.278", "forms_compared_with_outer_waters": {"about": "Each is from its own search, and as DFT left it. Their free energies are by ωB97M-V and B3LYP-D4's vibrations, since the learned potential's were in doubt here.", "forms": [{"form": "[Co(C₅H₇O₂)(H₂O)₄]²⁺", "spin": "singlet", "shape": "octahedral", "donors": {"carbonyl O of C₅H₇O₂": 2, "H₂O": 4}, "free_energy_kJ_per_mol": 0}, {"form": "[Co(C₅H₇O₂)(H₂O)₄]²⁺", "spin": "quintet", "shape": "octahedral", "donors": {"carbonyl O of C₅H₇O₂": 2, "H₂O": 4}, "free_energy_kJ_per_mol": 17}]}, "its_clusters_with_outer_waters": [{"hydrogen_bonds_given_to_the_outer_waters": 8, "hydrogen_bonds_taken_from_them": 1, "ωB97M-V_charge_on_them_e": 0.67, "B3LYP-D4_bonds_to_the_centre_Å": {"carbonyl O of C₅H₇O₂": [1.869, 1.879], "H₂O": [1.918, 1.925, 1.938, 1.942]}, "ωB97M-V_chemical_potential_less_that_with_no_outer_waters_kJ_per_mol": -66.4}], "the_first_cluster's_B3LYP-D4_atoms_Å": "Co 0.000 0.000 0.000; C -4.055 0.409 0.858; C -2.686 0.768 0.360; O -1.768 -0.094 0.631; C -2.468 1.970 -0.319; C -1.204 2.428 -0.722; C -1.043 3.788 -1.335; O -0.115 1.768 -0.596; H -4.313 -0.606 0.521; H -4.045 0.395 1.960; H -4.812 1.124 0.513; H -3.324 2.619 -0.493; H -0.574 3.684 -2.326; H -2.002 4.311 -1.431; H -0.358 4.384 -0.711; O 0.543 0.648 1.729; O -0.598 -0.582 -1.727; O 0.232 -1.828 0.613; O 1.818 0.008 -0.670; H 1.119 0.008 2.233; H 0.084 -1.159 -2.169; H 2.171 0.932 -0.803; H -0.592 -2.382 0.600; H -1.422 -1.166 -1.669; H 0.923 -2.359 0.136; H 1.062 1.506 1.668; H 2.476 -0.450 -0.078; O 2.222 -3.212 -0.575; H 2.332 -4.143 -0.332; H 2.907 -2.705 -0.078; O 1.883 2.921 1.539; H 2.325 2.839 0.660; H 2.601 3.007 2.184; O 2.911 2.437 -0.953; H 3.896 2.407 -1.064; H 2.574 2.994 -1.671; O 1.051 -2.360 -2.884; H 1.677 -2.086 -3.571; H 1.594 -2.706 -2.136; O 2.071 -1.044 3.144; H 1.424 -1.730 3.470; H 2.467 -0.649 3.935; O 3.530 -1.353 0.885; H 4.451 -1.067 0.982; H 3.114 -1.295 1.782; O -2.639 -2.233 -1.697; H -2.249 -2.869 -2.345; H -2.540 -2.675 -0.826; O 0.190 -2.769 3.977; H -0.648 -2.389 3.620; H 0.259 -3.648 3.575; O -1.249 -3.785 -3.513; H -0.373 -3.373 -3.331; H -1.140 -4.722 -3.289; O 5.617 2.324 -1.217; H 6.079 2.378 -0.365; H 5.918 1.486 -1.604; O -2.111 -1.689 2.912; H -2.844 -1.358 3.451; H -1.971 -1.020 2.205; O -2.002 -3.359 0.766; H -2.259 -2.979 1.637; H -1.873 -4.309 0.907"}], "run_times": ["a search by a learned potential (OrbMol-v2, with a cheap continuum), with single points by B3LYP-D4 in C-PCM water in PySCF, 5 runs (3 to 22 atoms): 18 to 264 s each on 8 vCPUs (AMD EPYC, Intel Xeon).", "relaxation of the likeliest forms by B3LYP-D4 in C-PCM water, in PySCF, 5 runs (19 to 30 atoms): 275 to 1,758 s each on 8 vCPUs (AMD EPYC).", "a search by a learned potential (OrbMol-v2, with a cheap continuum), with single points and forces by B3LYP-D4 in C-PCM water in PySCF, 2 runs (19 to 22 atoms): 164 to 207 s each on 8 vCPUs (AMD EPYC, Intel Xeon).", "relaxation of the likeliest forms by B3LYP-D4 in C-PCM water, in PySCF, 2 runs (3 to 14 atoms): 17 to 129 s each on 4 vCPUs (AMD EPYC).", "vibrations by B3LYP-D4 in C-PCM water, in PySCF, 2 runs (3 to 14 atoms): 5 to 218 s each on 4 vCPUs (AMD EPYC).", "def2-TZVPD single points in PySCF, in four functionals in SMD water, and in ωB97M-V also in C-PCM and a vacuum, 19 runs (3 to 27 atoms): 11 to 2,526 s each on 4 vCPUs (AMD EPYC, Intel Xeon).", "vibrations by B3LYP-D4 in C-PCM water, in PySCF, 4 runs (19 to 27 atoms): 277 to 1,228 s each on 16 vCPUs (AMD EPYC, Intel Xeon).", "a search of outer waters by a learned potential (OrbMol-v2, with a cheap continuum), 8 runs (50 to 63 atoms): 741 to 1,626 s each on 32 vCPUs (AMD EPYC, Intel Xeon).", "relaxation with outer waters by B3LYP-D4 in C-PCM water, in PySCF, 6 runs (50 to 55 atoms): 524 to 1,268 s each on 16 vCPUs (AMD EPYC, Intel Xeon).", "vibrations with outer waters by B3LYP-D4 in C-PCM water, in PySCF, 20 runs (50 to 63 atoms): 952 to 5,774 s each on 32 vCPUs (AMD EPYC, Intel Xeon).", "def2-TZVPD single points in PySCF, in three functionals in SMD water, 6 runs (50 to 55 atoms): 1,127 to 1,646 s each on 16 vCPUs (AMD EPYC).", "a search by a learned potential (OrbMol-v2, with a cheap continuum), with single points and forces by B3LYP-D4 in C-PCM water in PySCF, 2 runs (30 to 33 atoms): 769 to 1,554 s each on 16 vCPUs (AMD EPYC).", "a search by a learned potential (OrbMol-v2, with a cheap continuum and a closed-shell stand-in for the centre), with single points and forces by B3LYP-D4 in C-PCM water in PySCF (30 atoms): 848 s on 16 vCPUs (AMD EPYC).", "relaxation of the likeliest forms by B3LYP-D4 in C-PCM water, in PySCF (33 atoms): 5,769 s on 16 vCPUs (AMD EPYC).", "def2-TZVPD single points in PySCF, in four functionals in SMD water, and in ωB97M-V also in C-PCM and a vacuum (30 atoms): 1,051 s on 8 vCPUs (AMD EPYC).", "relaxation with outer waters by B3LYP-D4 in C-PCM water, in PySCF, 2 runs (63 atoms): 1,707 to 2,339 s each on 32 vCPUs (AMD EPYC).", "def2-TZVPD single points in PySCF, in three functionals in SMD water, 2 runs (63 atoms): 1,955 to 2,319 s each on 32 vCPUs (Intel Xeon)."]}